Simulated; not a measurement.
{"formula": "GdYb(PO4)2", "space_group": "I-4m2", "property": "magnetic ground state among collinear orders", "method": {"name": "r²SCAN", "program": "dft", "known_error": "On compounds of Ce, Yb and the actinides in our tests, it told rightly whether a magnet has a net moment or is an antiferromagnet in 29 of 41, and gave moments to 30 of 43 that have no magnetic order. Its competing phases and elements may have used any of our builds. Put on one zero, their energies agreed within 0.13 meV per atom in nine of ten, but about one magnetic run in fifty ended in another state."}, "notes": ["The moments are spins alone, and a site's is that within a sphere whose radius is about 0.4 of its atom's shortest bond.", "The values with spin–orbit coupling rest on a further run, with no atom moved and the spins started along c. All the others leave it out.", "r²SCAN binds trivalent Yb too weakly, by about 0.6 eV for each Yb atom beyond its usual error, and divalent YbCl₂ by 0.4, in our tests against measurement. It also puts Yb's filled 4f levels too high, which narrows the gap of a compound of divalent Yb or closes it.", "Beside the open 4f shell of trivalent Ce, Eu or Yb, the gap in r²SCAN usually opens at the 4f levels, and was 4 to 8 times too narrow in our tests on five oxides."], "caution": "Some of these results are doubtful; see the notes after them.", "values": {"magnetic_order": "antiferromagnetic", "kind_of_order_is_decided_in_this_method": true, "net_moment_μB_per_formula_unit": 0.0, "site_moments_μB": {"Gd": [6.87, -6.87], "Yb": [0.96, -0.96]}, "with_spin_orbit": {"sizes_of_spin_moments_μB": {"Gd": 6.85, "Yb": 0.88}}, "without_it_on_the_same_k_points": {"sizes_of_spin_moments_μB": {"Gd": 6.87, "Yb": 0.96}}, "list_of_orders_from_another_structure_or_filling": [{"order": "the ground state's order (spins opposed in half of the Gd–Yb pairs at 3.77 Å, half of the Gd–Gd pairs at 5.75 Å and all at 6.04 Å)", "energy_meV_per_magnetic_atom": -131}, {"order": "spins opposed in 3/4 of the Gd–Yb pairs at 3.77 Å, half of the Gd–Gd pairs at 5.75 Å and all at 6.04 Å", "energy_meV_per_magnetic_atom": -126}, {"order": "spins opposed in half of the Gd–Yb pairs at 3.77 Å, all of the Gd–Gd pairs at 5.75 Å and none at 6.04 Å", "energy_meV_per_magnetic_atom": -125}, {"order": "parallel spins", "energy_meV_per_magnetic_atom": 0}, {"order": "Gd opposed to Yb (spins opposed in all of the Gd–Yb pairs at 3.77 Å, none of the Gd–Gd pairs at 5.75 Å and none at 6.04 Å)", "energy_meV_per_magnetic_atom": 1.2}]}, "structure": {"cell": {"a": 6.918, "c": 6.038}, "sites": [["Gd", "2a", 0, 0, 0], ["Yb", "2c", 0, 0.5, 0.25], ["P", "2b", 0, 0, 0.5], ["P", "2d", 0, 0.5, 0.75], ["O", "8i", 0.1761, 0, 0.6568], ["O", "8i", 0.3274, 0, 0.0892]], "relaxed_in": "r²SCAN", "starting_structure": "a calculated one from the Alexandria database"}, "ground_state": {"method": "r²SCAN", "program": "dft", "energy_above_hull_meV_per_atom": 4}, "notes_on_the_results": {"notes": ["By their coarse meshes of k-points, the list's energies can be several meV off.", "Spins are opposed in half of the Gd–Yb pairs at 3.77 Å.", "This is the lowest state found from 12 collinear starts. The list's distances and energies, per Gd or Yb atom, are from rougher runs with fewer k-points, on the structure to which parallel spins first relaxed. With the full k-points, and relaxed only where that promised a gain, this state lies 5.0 meV per Gd or Yb atom below parallel spins. Relaxing this order promised next to no gain, so its structure is the one to which the parallel start relaxed. The list leaves out further states, from −125 up. In the list, the states at 0 and +1.2 are metals.", "Parallel spins gain 130 meV per Gd or Yb atom on leaving the crystal's symmetry, under which the electrons share a degenerate level's orbitals equally. That comes from filling some of those orbitals rather than others, together with the distortion, and mostly from the filling if the atoms hardly move. The comparison of the orders allows for it.", "The list is from before parallel spins gained 130 meV per Gd or Yb atom, so its differences hold much of that gain, and aren't couplings of the spins."]}}